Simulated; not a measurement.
{"formula": "CaCoZn11", "space_group": "C2/m", "property": "relaxed structure and formation energy", "method": {"name": "r²SCAN", "program": "dft", "known_error": "On magnetic metals in our tests, it missed measured formation enthalpies by 0.08 eV per atom and volumes by 2% on average. Its competing phases and elements may have used any of our builds. Put on one zero, their energies agreed within 0.13 meV per atom in nine of ten, but about one magnetic run in fifty ended in another state."}, "notes": ["A learned potential took the relaxation's first steps, and DFT finished it. No distortion of lower symmetry was looked for, except any that an order of spins or orbitals brings, so the crystal may be unstable against one.", "The hull is built from a list of measured and predicted phases of these elements, in the same method. Most of those were relaxed by a learned potential and then loosely by DFT, which in a few left the potential's cell as it was.", "In our tests the cohesive energies of 22 transition metals missed by 0.4 eV per atom on average, and a compound carries its elements' errors in proportion.", "The states at the Fermi level are averaged over about 0.1 eV.", "A label such as Zn1 counts that element's sites, in the structure's order.", "Our list of phases has no other structure of this formula, so none was compared.", "r²SCAN puts the magnetic metals Cr, Fe and Co too low in energy beside many of their compounds, so one that has been made can seem unstable, most of all where that element is among its competing phases. In our tests, the formation energies of CoSb, Co₂P, Zr₂Co, HfCo₂, FeGe, FeSi and Cr₃Si lay about 0.1 to 0.2 eV per atom above measured ones, but those of Pt's alloys with Cr or Fe (CrPt₃, FePt, FePt₃ and Fe₃Pt) lay about as far below.", "r²SCAN can give a metal moments that are too large, or that the real one lacks, and can choose the wrong order."], "structure": {"cell": {"a": 5.007, "b": 12.504, "c": 6.703, "beta": 112.04}, "sites": [["Ca", "2a", 0, 0, 0], ["Co", "2d", 0, 0.5, 0.5], ["Zn", "2c", 0, 0, 0.5], ["Zn", "4e", 0.25, 0.25, 0], ["Zn", "8j", 0.103, 0.3908, 0.2243], ["Zn", "8j", 0.1971, 0.1726, 0.3588]], "relaxed_in": "r²SCAN", "before_relaxation": {"source": "a calculated one from the Alexandria database", "space_group": "C2/m", "cell": {"a": 5.021, "b": 12.699, "c": 6.822, "beta": 111.33}, "sites": [["Ca", "2a", 0, 0, 0], ["Co", "2d", 0, 0.5, 0.5], ["Zn", "2c", 0, 0, 0.5], ["Zn", "4e", 0.25, 0.25, 0], ["Zn", "8j", 0.1001, 0.3928, 0.2227], ["Zn", "8j", 0.1984, 0.1706, 0.3617]]}}, "values": {"formation_energy_eV_per_atom": -0.138, "energy_above_hull_meV_per_atom": 50, "cohesive_energy_eV_per_atom": 1.91, "band_gap_eV": 0.0, "states_at_fermi_level_per_eV_per_atom": 0.35, "unenhanced_sommerfeld_coefficient_mJ_per_K2_per_mol_of_atoms": 0.82, "density_g_per_cm3": 6.99, "volume_Å3_per_atom": 14.96, "magnetic_order": "antiferromagnetic", "kind_of_order_is_decided_in_this_method": true, "net_moment_μB_per_formula_unit": 0.0, "dimensions_of_bonding": 3, "is_polar": false, "nearest_neighbours_Å": {"Co–Zn": 2.5, "Zn–Zn": 2.5, "Ca–Zn": 3.1}, "neighbours": {"Ca": "18 Zn at 3.10 to 3.37 Å and 2 Co at 3.35 Å", "Co": "10 Zn (6 at 2.50 and 4 at 2.60 Å) and 2 Ca at 3.35 Å [icosahedron]", "Zn1": "2 Co at 2.50 Å, 8 Zn (4 at 2.54 and 4 at 2.69 Å) and 2 Ca at 3.35 Å [icosahedron]", "Zn2": "10 Zn at 2.50 to 2.77 Å and 2 Ca at 3.37 Å [icosahedron]", "Zn3": "1 Co at 2.50 Å, 9 Zn at 2.54 to 2.88 Å and 2 Ca at 3.14 and 3.21 Å [distorted icosahedron]", "Zn4": "1 Co at 2.60 Å, 12 Zn at 2.62 to 3.21 Å and 1 Ca at 3.10 Å"}, "lowest_mixture_of_other_formulas": [{"formula": "Ca4Zn51", "space_group": "R-3", "share_of_atoms": 0.819, "formation_energy_eV_per_atom": -0.196, "structure_is_from": "the Materials Project"}, {"formula": "CaZn5", "space_group": "P6/mmm", "share_of_atoms": 0.104, "formation_energy_eV_per_atom": -0.263, "structure_is_from": "the Materials Project"}, {"formula": "Co", "share_of_atoms": 0.077}], "energy_above_that_mixture_meV_per_atom": 50}, "notes_on_the_results": {"notes": ["The formation energy is relative to fcc Ca, ferromagnetic fcc Co (lower in r²SCAN than its usual form) and hcp Zn."]}, "run_times": {"relaxation_and_ground_state": ["The learned potential PET-OMat, first guess at the structure, which DFT may not use (13 atoms): 10 s on 4 vCPUs (AMD EPYC).", "r²SCAN single point, 2 runs (13 atoms): 16 s (192 k-points, light settings) and 31 s (48 k-points, spin-polarised) on 4 vCPUs (AMD EPYC).", "r²SCAN single point, 8 runs (spin-polarised): from 15 s (13 atoms, 192 k-points, light settings) to 56 s (26 atoms, 240 k-points) on 16 vCPUs (AMD EPYC), summing to 3.8 min.", "r²SCAN relaxation, 3 runs (spin-polarised): from 42 s (13 atoms, 240 k-points, 6 steps) to 78 s (26 atoms, 96 k-points, 4 steps) on 16 vCPUs (AMD EPYC), summing to 3.1 min.", "r²SCAN single point with band energies (26 atoms, 240 k-points, bands at 200 k-points, spin-polarised): 92 s on 16 vCPUs (AMD EPYC).", "Together these used 2.3 vCPU-hours."]}}